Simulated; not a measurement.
{"material": "amorphous Ge₀.₇Si₀.₃O₂ on monolayer WSe₂", "family": "amorphous insulators on monolayer channels", "design": {"channel": "WSe2", "host": "Ge", "guest": "Si", "share": 0.3, "nitrogen": 0}, "what": "one periodic stack of amorphous Ge₀.₇Si₀.₃O₂ and monolayer WSe₂, with two interfaces", "formula": "W12Ge32H8O96Se24Si14", "method": "A stack is periodic, with one perfect trigonal prismatic sheet of 12 formula units between the two faces of a film of the insulator. The film was melted and quenched alone by the learned potential PET-MAD, with every mass set to 25 u, and four hydrogens on each face, which extra anions balance (two H₂O in an oxide). Restraints kept it within 21 Å, the anions apart, and each hydrogen on an anion near its face. That potential, with D3's dispersion, laid the sheet on the film and set the stack's height. Then r²SCAN+rVV10 relaxed its atoms for up to about eight steps at Γ, and r²SCAN at one other k-point lined up the sheet and the film's middle by the potentials at their atoms. The insulator's edges are medians over 6 cells of the glass alone, which PET-MAD quenched and r²SCAN relaxed. They are from PBE0 with 1/ε∞ of exact exchange, in one snapshot of PET-MAD's zero-point and 300 K vibrations. The sheet is cut from the 2H crystal, as r²SCAN+rVV10 relaxes that. Its edges are the free sheet's in HSE06, each moved as spin–orbit coupling moves r²SCAN's. The code is our DFT code, but for the crystal, the spin–orbit shifts and the glass's ε∞, which are VASP's. VASP is version 6.6.1, in our patched build r9 for the channel, and its unpatched build for the permittivity. Stacks and cells of the glass are tested by their structures, with limits of our own, and those that fail are left out of the means. A stack fails if its film flew apart in the melt, if its film is polarised, if it holds a molecule of N₂, or if it partly crystallised. A cell of the glass fails for either of the last two reasons, and also counts as partly crystallised if neighbouring cations' bond-order vectors q₆ overlap by over 0.5 on average. One with a bond between two anions is also run in r²SCAN on 2×2×2 k-points, and fails unless it has a gap of at least 0.5 eV there. Any that fail several tests are counted under only one. The method's own check against measurements was made without these tests. A film counts as polarised if its ions' formal charges, such as −2 for O, add up to a dipole of over 15 e Å, or if its potential varies by over 1 eV with depth. That potential is r²SCAN's at the atoms, less the bulk glass's, averaged over each of six layers 3 Å deep, and without the part that the two surfaces share in the median of this design's films.", "check_against_measurements": {"summary": "This method failed its check, against 20 barriers for holes by photoemission on MoS₂ and WS₂ of one or more layers. A change of insulator was 1.31 eV off (root mean square), where 0.5 was allowed and predicting no change gives 1.28. The values were 1.0 eV off, and the worst, one each of TiO₂ and ZnO, 2.5 eV. Three changes of channel on silica were 0.95 eV off, against 0.57. Six conduction edges by internal photoemission were from 0.4 eV too low to 1.4 eV too high. These figures are from before hydrogen was tethered to the anions in the melt. The channel's gap, which the barrier for electrons subtracts, is unchecked, as are the density, the permittivity and the bonds.", "properties": {}}, "caveats": ["A stack has a gap if r²SCAN gives it over 0.3 eV at its one k-point. The others are averaged in, and the mean is unsound if they are the majority.", "By our own rule, a cell is partly crystallised if its cations' strongest Bragg peak is over half a perfect crystal's. Glassy ones have 0.15 to 0.4 of it, and some lie between.", "The hybrid's gaps of these glasses can miss those of real films by about 2 eV either way. Silica's is 9.9 eV against a measured 8.9 (Afanas'ev and Stesmans, 2000).", "The quick quench leaves defects in some films, such as molecules of water, or silicon with under four anions."], "caution": "Some of these results are doubtful; see the notes after them.", "this_stack": {"electron_barrier_ev": -0.082, "hole_barrier_ev": 5.764, "r2scan_gap_at_one_k_point_ev": 0.935}, "mean_of_all_stacks": {"electron_barrier_ev": 0.354, "hole_barrier_ev": 5.329, "percent_with_a_gap": 100.0}, "stacks_in_the_mean": "9 of 16", "partly_crystallised": false, "strongest_bragg_peak_of_the_cations": 0.276, "closest_pair_across_without_hydrogen": {"atoms": "Se–O", "angstrom": 3.11}, "hydrogens_on_no_anion": 0, "oxygens_with_two_or_more_hydrogens": 0, "silicons_with_under_four_anions": 0, "quench_ps": 14.4, "structure_from_learned_potential": {"lattice_angstrom": [[11.424, 0.0, 0.0], [-5.712, 9.894, 0.0], [0.0, 0.0, 28.884]], "sites_fractional": [["W", 0.1289, 0.6673, 0.0512], ["Se", 0.7969, 0.3341, 0.9946], ["Se", 0.7965, 0.3347, 0.11], ["W", 0.296, 0.0014, 0.0511], ["Se", 0.9619, 0.6669, 0.9942], ["Se", 0.9635, 0.6683, 0.1094], ["W", 0.1299, 0.1677, 0.0521], ["Se", 0.7971, 0.8353, 0.9942], ["Se", 0.7961, 0.8337, 0.1092], ["W", 0.2959, 0.5004, 0.0512], ["Se", 0.9619, 0.1683, 0.9957], ["Se", 0.9636, 0.1676, 0.11], ["W", 0.4623, 0.834, 0.0513], ["Se", 0.1286, 0.4997, 0.9939], ["Se", 0.1315, 0.5028, 0.1094], ["W", 0.4634, 0.3342, 0.0517], ["Se", 0.1291, 0.0011, 0.9941], ["Se", 0.13, 0.0006, 0.1092], ["W", 0.6297, 0.6676, 0.0515], ["Se", 0.2963, 0.3332, 0.9939], ["Se", 0.2971, 0.3351, 0.1094], ["W", 0.7959, 0.0009, 0.0523], ["Se", 0.4633, 0.6676, 0.9936], ["Se", 0.4617, 0.6668, 0.1082], ["W", 0.63, 0.1676, 0.0522], ["Se", 0.2962, 0.8344, 0.9934], ["Se", 0.2951, 0.8348, 0.108], ["W", 0.7966, 0.5008, 0.0522], ["Se", 0.4644, 0.168, 0.9941], ["Se", 0.4621, 0.1671, 0.1092], ["W", 0.9631, 0.8342, 0.0517], ["Se", 0.6305, 0.5007, 0.9942], ["Se", 0.6295, 0.5015, 0.1095], ["W", 0.9632, 0.335, 0.0526], ["Se", 0.6305, 0.0014, 0.9945], ["Se", 0.628, 0.9992, 0.1096], ["Ge", 0.851, 0.2564, 0.34], ["O", 0.2973, 0.4842, 0.5882], ["Ge", 0.6784, 0.5475, 0.7834], ["O", 0.8402, 0.9937, 0.8438], ["O", 0.4108, 0.4175, 0.6589], ["Si", 0.9997, 0.102, 0.8507], ["O", 0.9326, 0.4259, 0.8049], ["O", 0.0758, 0.8079, 0.3862], ["O", 0.2039, 0.1893, 0.6182], ["Ge", 0.565, 0.2219, 0.5813], ["O", 0.3287, 0.5676, 0.7278], ["Ge", 0.8492, 0.0527, 0.4339], ["O", 0.8721, 0.177, 0.6615], ["O", 0.8271, 0.962, 0.255], ["O", 0.6846, 0.3421, 0.4699], ["O", 0.9857, 0.6782, 0.6001], ["O", 0.0513, 0.6849, 0.2906], ["Ge", 0.7661, 0.2624, 0.4441], ["O", 0.8687, 0.616, 0.444], ["Ge", 0.0538, 0.3098, 0.471], ["Ge", 0.4467, 0.8741, 0.6508], ["O", 0.327, 0.6972, 0.4208], ["O", 0.055, 0.1095, 0.6926], ["O", 0.8335, 0.7595, 0.22], ["Ge", 0.6284, 0.7364, 0.6221], ["O", 0.6349, 0.2483, 0.2122], ["O", 0.4729, 0.5257, 0.3038], ["O", 0.8054, 0.5432, 0.7506], ["O", 0.0239, 0.7035, 0.8095], ["O", 0.4392, 0.8945, 0.5914], ["Ge", 0.2925, 0.7319, 0.4766], ["O", 0.5378, 0.7875, 0.6583], ["O", 0.1619, 0.3908, 0.4225], ["Si", 0.4307, 0.7839, 0.8125], ["Si", 0.2184, 0.5129, 0.5475], ["Ge", 0.8846, 0.5423, 0.2878], ["Ge", 0.2599, 0.3608, 0.6295], ["Ge", 0.6526, 0.7147, 0.5153], ["O", 0.5579, 0.6792, 0.5665], ["Ge", 0.647, 0.7427, 0.4076], ["O", 0.9887, 0.9336, 0.5632], ["Ge", 0.9308, 0.2759, 0.7925], ["O", 0.9921, 0.8217, 0.8951], ["O", 0.5758, 0.3189, 0.6846], ["Ge", 0.1742, 0.085, 0.284], ["O", 0.0587, 0.1144, 0.3147], ["Ge", 0.6855, 0.5228, 0.3407], ["Ge", 0.3786, 0.9586, 0.5478], ["O", 0.051, 0.5474, 0.3911], ["O", 0.384, 0.82, 0.8612], ["O", 0.9319, 0.1641, 0.3854], ["O", 0.272, 0.554, 0.3419], ["Si", 0.4063, 0.3049, 0.8095], ["O", 0.8796, 0.4995, 0.5335], ["O", 0.9913, 0.1343, 0.4705], ["O", 0.1284, 0.3642, 0.5242], ["O", 0.0814, 0.5934, 0.7296], ["O", 0.6083, 0.3911, 0.5904], ["Si", 0.1634, 0.0853, 0.6628], ["O", 0.5774, 0.7436, 0.2044], ["O", 0.7729, 0.8894, 0.5209], ["Ge", 0.2024, 0.5479, 0.3955], ["O", 0.6663, 0.6157, 0.647], ["Ge", 0.4484, 0.1443, 0.6767], ["O", 0.5746, 0.5946, 0.7538], ["O", 0.0459, 0.1205, 0.9047], ["O", 0.3235, 0.2386, 0.274], ["O", 0.3379, 0.7902, 0.7708], ["Ge", 0.0924, 0.2456, 0.3531], ["Ge", 0.799, 0.3186, 0.2337], ["Ge", 0.8512, 0.2232, 0.6058], ["Ge", 0.0689, 0.8558, 0.591], ["O", 0.8032, 0.8921, 0.415], ["O", 0.6537, 0.0389, 0.8809], ["O", 0.571, 0.7025, 0.4624], ["O", 0.2858, 0.754, 0.672], ["O", 0.683, 0.1718, 0.5946], ["Ge", 0.4398, 0.6509, 0.3252], ["O", 0.4417, 0.7509, 0.2806], ["Ge", 0.2587, 0.6749, 0.7252], ["O", 0.7818, 0.8857, 0.6144], ["O", 0.2463, 0.9721, 0.866], ["Si", 0.9147, 0.8868, 0.255], ["O", 0.2671, 0.3071, 0.3623], ["Si", 0.4163, 0.5473, 0.768], ["O", 0.8986, 0.4925, 0.227], ["O", 0.8114, 0.3503, 0.2963], ["Ge", 0.7818, 0.5124, 0.4906], ["Ge", 0.5686, 0.4378, 0.6448], ["Si", 0.2441, 0.0904, 0.8363], ["O", 0.9238, 0.8335, 0.3069], ["O", 0.9274, 0.4018, 0.6071], ["O", 0.2084, 0.9698, 0.3124], ["O", 0.7628, 0.2811, 0.3842], ["O", 0.7648, 0.1457, 0.7985], ["O", 0.3226, 0.2467, 0.8593], ["O", 0.0879, 0.0463, 0.8233], ["O", 0.5543, 0.7678, 0.3646], ["O", 0.9295, 0.3547, 0.4673], ["O", 0.5914, 0.8877, 0.8055], ["O", 0.4226, 0.1294, 0.6168], ["O", 0.3813, 0.7973, 0.1992], ["O", 0.66, 0.6082, 0.3861], ["Si", 0.0128, 0.2268, 0.6892], ["Si", 0.7109, 0.0153, 0.8325], ["O", 0.3489, 0.389, 0.7819], ["O", 0.0287, 0.3439, 0.3278], ["O", 0.4845, 0.1303, 0.5316], ["O", 0.2077, 0.9007, 0.5553], ["O", 0.03, 0.2494, 0.8324], ["Si", 0.7644, 0.0585, 0.2593], ["Si", 0.8635, 0.9633, 0.5677], ["O", 0.6953, 0.5869, 0.5145], ["O", 0.5702, 0.3928, 0.8109], ["Ge", 0.0616, 0.8149, 0.3264], ["O", 0.8492, 0.1966, 0.2281], ["O", 0.9983, 0.2788, 0.7393], ["Si", 0.9792, 0.5427, 0.5773], ["O", 0.7306, 0.5519, 0.2796], ["O", 0.6121, 0.9779, 0.238], ["O", 0.3474, 0.1474, 0.7913], ["O", 0.4005, 0.8928, 0.4957], ["Ge", 0.961, 0.564, 0.7711], ["O", 0.4954, 0.0201, 0.6869], ["O", 0.5405, 0.358, 0.3433], ["O", 0.3181, 0.6168, 0.509], ["O", 0.1274, 0.7058, 0.4723], ["O", 0.7599, 0.6654, 0.8292], ["O", 0.0691, 0.9931, 0.237], ["Ge", 0.3965, 0.3535, 0.3207], ["O", 0.4151, 0.6339, 0.8127], ["O", 0.8967, 0.1222, 0.5706], ["O", 0.2925, 0.1193, 0.6964], ["O", 0.7225, 0.0896, 0.4508], ["O", 0.8496, 0.5501, 0.3504], ["O", 0.133, 0.5827, 0.5646], ["O", 0.7578, 0.0986, 0.3125], ["Si", 0.5066, 0.8159, 0.2312], ["O", 0.1331, 0.3591, 0.6633], ["Ge", 0.0274, 0.6669, 0.4218], ["Ge", 0.9261, 0.7382, 0.8469], ["O", 0.105, 0.9307, 0.6458], ["H", 0.2984, 0.7687, 0.2159], ["H", 0.7859, 0.673, 0.237], ["H", 0.6677, 0.7597, 0.2111], ["H", 0.5914, 0.1506, 0.2139], ["H", 0.132, 0.2006, 0.91], ["H", 0.1569, 0.9128, 0.8812], ["H", 0.3277, 0.8618, 0.8593], ["H", 0.5576, 0.9779, 0.8852]]}, "structure_after_r2scan": {"lattice_angstrom": [[11.424, 0.0, 0.0], [-5.712, 9.894, 0.0], [0.0, 0.0, 28.884]], "sites_fractional": [["W", 0.0621, 0.6291, 0.052], ["Se", 0.7299, 0.2961, 0.9949], ["Se", 0.7319, 0.297, 0.1101], ["W", 0.2299, 0.963, 0.0526], ["Se", 0.8955, 0.6287, 0.9942], ["Se", 0.897, 0.6304, 0.1103], ["W", 0.0625, 0.1285, 0.0524], ["Se", 0.7297, 0.796, 0.9942], ["Se", 0.7307, 0.7965, 0.1094], ["W", 0.2298, 0.4634, 0.0523], ["Se", 0.8963, 0.1295, 0.9945], ["Se", 0.8962, 0.1285, 0.1103], ["W", 0.3957, 0.7955, 0.0524], ["Se", 0.0628, 0.4624, 0.9943], ["Se", 0.0634, 0.4634, 0.1101], ["W", 0.3974, 0.2961, 0.0528], ["Se", 0.0639, 0.9626, 0.9948], ["Se", 0.0624, 0.9619, 0.1103], ["W", 0.5626, 0.6293, 0.0523], ["Se", 0.2308, 0.2962, 0.9952], ["Se", 0.2295, 0.2961, 0.1102], ["W", 0.7299, 0.9632, 0.052], ["Se", 0.3964, 0.6297, 0.9943], ["Se", 0.3958, 0.629, 0.1101], ["W", 0.563, 0.1295, 0.0527], ["Se", 0.2295, 0.7965, 0.9944], ["Se", 0.2282, 0.7951, 0.1098], ["W", 0.7302, 0.4635, 0.0527], ["Se", 0.3969, 0.1297, 0.9948], ["Se", 0.3964, 0.1292, 0.1108], ["W", 0.897, 0.7959, 0.052], ["Se", 0.5632, 0.4625, 0.9948], ["Se", 0.5636, 0.4637, 0.1106], ["W", 0.8973, 0.2958, 0.0524], ["Se", 0.562, 0.9628, 0.9948], ["Se", 0.5633, 0.9622, 0.11], ["Ge", 0.8591, 0.2796, 0.3347], ["O", 0.3062, 0.4897, 0.5873], ["Ge", 0.709, 0.5462, 0.7828], ["O", 0.8726, 0.9908, 0.8393], ["O", 0.4288, 0.4294, 0.6566], ["Si", 0.0287, 0.1018, 0.8514], ["O", 0.9601, 0.4283, 0.8082], ["O", 0.0756, 0.8232, 0.3847], ["O", 0.2196, 0.1985, 0.6182], ["Ge", 0.5817, 0.2288, 0.5822], ["O", 0.3593, 0.5669, 0.7278], ["Ge", 0.8685, 0.0636, 0.4323], ["O", 0.8903, 0.1876, 0.6613], ["O", 0.8485, 0.994, 0.2455], ["O", 0.6985, 0.3503, 0.469], ["O", 0.9952, 0.6876, 0.5991], ["O", 0.0539, 0.7087, 0.2889], ["Ge", 0.7793, 0.2722, 0.441], ["O", 0.8812, 0.6268, 0.4439], ["Ge", 0.0669, 0.3239, 0.4704], ["Ge", 0.4657, 0.8816, 0.6525], ["O", 0.3394, 0.71, 0.4202], ["O", 0.07, 0.1164, 0.6924], ["O", 0.8407, 0.7773, 0.2177], ["Ge", 0.6493, 0.7454, 0.6231], ["O", 0.6243, 0.2699, 0.2184], ["O", 0.4837, 0.5408, 0.3042], ["O", 0.8357, 0.5409, 0.7498], ["O", 0.0532, 0.706, 0.8092], ["O", 0.4557, 0.9005, 0.5931], ["Ge", 0.3021, 0.7406, 0.4758], ["O", 0.5649, 0.8033, 0.6593], ["O", 0.1833, 0.4125, 0.4256], ["Si", 0.4595, 0.7805, 0.8142], ["Si", 0.2265, 0.5221, 0.5478], ["Ge", 0.8892, 0.5641, 0.2859], ["Ge", 0.2742, 0.3699, 0.6295], ["Ge", 0.6662, 0.7215, 0.5161], ["O", 0.5741, 0.6861, 0.5682], ["Ge", 0.6552, 0.7517, 0.4092], ["O", 0.0103, 0.948, 0.5622], ["Ge", 0.953, 0.2754, 0.7962], ["O", 0.0225, 0.8236, 0.8952], ["O", 0.5904, 0.3271, 0.6852], ["Ge", 0.1874, 0.1053, 0.2776], ["O", 0.0732, 0.1523, 0.2997], ["Ge", 0.6918, 0.5358, 0.3414], ["Ge", 0.3955, 0.9643, 0.5492], ["O", 0.0656, 0.5667, 0.3886], ["O", 0.4103, 0.811, 0.8629], ["O", 0.9538, 0.1597, 0.3829], ["O", 0.284, 0.5661, 0.3416], ["Si", 0.4384, 0.3026, 0.8089], ["O", 0.8944, 0.5065, 0.5326], ["O", 0.0036, 0.1483, 0.4717], ["O", 0.1254, 0.3743, 0.526], ["O", 0.1102, 0.5883, 0.7313], ["O", 0.6269, 0.3984, 0.5911], ["Si", 0.1792, 0.0942, 0.6628], ["O", 0.5673, 0.7527, 0.206], ["O", 0.7883, 0.8953, 0.5219], ["Ge", 0.2132, 0.5598, 0.3949], ["O", 0.6859, 0.6237, 0.6475], ["Ge", 0.4636, 0.1522, 0.6775], ["O", 0.6052, 0.5938, 0.7532], ["O", 0.059, 0.1148, 0.906], ["O", 0.3425, 0.2555, 0.2713], ["O", 0.3681, 0.7883, 0.7719], ["Ge", 0.0981, 0.2533, 0.3475], ["Ge", 0.7959, 0.3404, 0.2294], ["Ge", 0.8684, 0.2326, 0.6059], ["Ge", 0.0844, 0.8654, 0.5908], ["O", 0.8135, 0.8973, 0.4182], ["O", 0.6933, 0.0257, 0.8861], ["O", 0.5805, 0.7106, 0.4645], ["O", 0.3096, 0.7556, 0.6743], ["O", 0.6988, 0.178, 0.5959], ["Ge", 0.4513, 0.6675, 0.3246], ["O", 0.4516, 0.7743, 0.283], ["Ge", 0.2872, 0.6727, 0.727], ["O", 0.8052, 0.8914, 0.6148], ["O", 0.2796, 0.9707, 0.8664], ["Si", 0.9257, 0.9086, 0.2503], ["O", 0.2707, 0.3138, 0.3597], ["Si", 0.4472, 0.5458, 0.768], ["O", 0.8944, 0.5153, 0.2245], ["O", 0.8237, 0.3735, 0.2929], ["Ge", 0.796, 0.5203, 0.4897], ["Ge", 0.5859, 0.446, 0.645], ["Si", 0.2778, 0.0907, 0.8376], ["O", 0.9307, 0.863, 0.3044], ["O", 0.9409, 0.4109, 0.6067], ["O", 0.2116, 0.9952, 0.3137], ["O", 0.7691, 0.2883, 0.3814], ["O", 0.7876, 0.1473, 0.8045], ["O", 0.3609, 0.2475, 0.8593], ["O", 0.1222, 0.0498, 0.8257], ["O", 0.5664, 0.7794, 0.3656], ["O", 0.9439, 0.3694, 0.462], ["O", 0.619, 0.8868, 0.8065], ["O", 0.4385, 0.1373, 0.6175], ["O", 0.3834, 0.8314, 0.2037], ["O", 0.6669, 0.6157, 0.3889], ["Si", 0.0286, 0.2344, 0.6904], ["Si", 0.7398, 0.0098, 0.8348], ["O", 0.3807, 0.3872, 0.7813], ["O", 0.0378, 0.3637, 0.3318], ["O", 0.5012, 0.1359, 0.5328], ["O", 0.2246, 0.9074, 0.5564], ["O", 0.0603, 0.2494, 0.8319], ["Si", 0.7783, 0.083, 0.2534], ["Si", 0.8815, 0.972, 0.5676], ["O", 0.7088, 0.5934, 0.5147], ["O", 0.6022, 0.3892, 0.8086], ["Ge", 0.0644, 0.8387, 0.3248], ["O", 0.8507, 0.2229, 0.2225], ["O", 0.0076, 0.2795, 0.7404], ["Si", 0.9916, 0.5524, 0.5772], ["O", 0.7351, 0.5738, 0.2809], ["O", 0.622, 0.9964, 0.2371], ["O", 0.3757, 0.1445, 0.7908], ["O", 0.4156, 0.8973, 0.4974], ["Ge", 0.9901, 0.5637, 0.7726], ["O", 0.5101, 0.0279, 0.6877], ["O", 0.5473, 0.371, 0.3439], ["O", 0.3234, 0.6219, 0.5081], ["O", 0.1407, 0.7232, 0.47], ["O", 0.7889, 0.6617, 0.829], ["O", 0.0837, 0.0028, 0.2324], ["Ge", 0.4052, 0.3664, 0.3193], ["O", 0.4453, 0.631, 0.8128], ["O", 0.9098, 0.1285, 0.571], ["O", 0.308, 0.1285, 0.6964], ["O", 0.7404, 0.1015, 0.4477], ["O", 0.8563, 0.5629, 0.3496], ["O", 0.1479, 0.5979, 0.5664], ["O", 0.7811, 0.1218, 0.3078], ["Si", 0.5082, 0.837, 0.232], ["O", 0.1509, 0.3679, 0.6652], ["Ge", 0.0386, 0.683, 0.4193], ["Ge", 0.9553, 0.7387, 0.8476], ["O", 0.121, 0.9398, 0.6456], ["H", 0.2941, 0.781, 0.2166], ["H", 0.7884, 0.6921, 0.2346], ["H", 0.6618, 0.778, 0.2058], ["H", 0.583, 0.1733, 0.2134], ["H", 0.118, 0.2021, 0.9195], ["H", 0.1917, 0.9132, 0.8826], ["H", 0.3594, 0.8586, 0.8625], ["H", 0.6002, 0.9672, 0.8948]]}, "definitions": "The barrier for holes is the channel's valence edge less the insulator's, and that for electrons is the insulator's conduction edge less the channel's. By our own rule, the glass's valence edge passes over one filled level for every 20 anions, which in oxides usually puts it 0.2 to 0.7 eV under the highest, and with nitrogen can put it further. Its conduction edge passes over up to as many empty levels that are spread over fewer than ten atoms.", "notes_on_the_results": {"caveats": ["The barriers rest on the dipoles of the film's faces, which the potential and the assumed amount of hydrogen set, and the standard errors leave that out. The potential feels no long-range field, and nothing keeps a film unpolarised. So a stack's barriers are for the film's middle, between faces whose own can differ by up to 1 eV in the stacks that count. An insulator that is grown on a sheet may meet it quite differently, and its screening of the sheet's gap isn't included."]}, "run_times": ["r²SCAN and HSE06 on the channel in our DFT code, 2 runs (3 to 12 atoms): 24 to 45 s each on 16 vCPUs (AMD EPYC, Intel Xeon).", "melt, quench and vibrations of the glass with PET-MAD, 6 runs (111 atoms): 1,515 to 1,641 s each on 4 vCPUs (AMD EPYC).", "r²SCAN relaxation of the glass in our DFT code, 6 runs (111 atoms): 100 to 684 s each on 16 vCPUs (AMD EPYC).", "levels of the glass in our DFT code, once with HSE06 and twice with dielectric-dependent PBE0, 6 runs (111 atoms): 326 to 715 s each on 16 vCPUs (AMD EPYC, Intel Xeon).", "melt and quench of the film with PET-MAD, 16 runs (150 atoms): 1,009 to 2,237 s each on 4 vCPUs (AMD EPYC, Intel Xeon).", "relaxation of the sheet on the film with PET-MAD and D3, 16 runs (186 atoms): 239 to 808 s each on 4 vCPUs (AMD EPYC, Intel Xeon).", "r²SCAN+rVV10 relaxation of the stack in our DFT code, 16 runs (186 atoms): 89 to 171 s each on 16 vCPUs (AMD EPYC, Intel Xeon)."]}